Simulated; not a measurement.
{"material": "Ir(001) on Si₂N₂O(010) (sinoite structure)", "family": "metal films on covalent crystals", "design": {"metal": "Ir(001)", "substrate": "Si2N2O(010)"}, "interface": "Ir(001) on Si₂N₂O(010) (sinoite structure)", "metal_structure": "fcc", "model": "A clean film on a clean face, at 0 K. It is strained to a common cell with at least six of its atoms to a layer, and never to a smaller one or a multiple of that, even where the two lattices match, so it usually meets the face at many different sites. The work of adhesion is the work to part them, or twice the metal's surface energy if that is less. The contact angle follows from it by the Young–Dupré equation.", "method": "r²SCAN+rVV10 with PAW at 450 eV, in the DFT code. The learned potential PET-MAD searched for the face's reconstruction and the film's placing, and DFT relaxed the lowest that it found, with the ceramic's lower half held and the film's outer layers rigid. There is no dipole correction. Each material's crystal and surface energy, and an insulator's band edges, were calculated once beforehand, and aren't among this design's timed runs.", "check_against_measurements": {"summary": "This method failed its check. The work of adhesion was compared with published wetting, mostly read at second hand. Nearly all is of liquid drops, whose works were divided by 0.78, the median ratio of the liquids' measured tensions to the calculated surface energies. On 27 pairs, changes were 0.65 J/m² off, where 0.45 was allowed and predicting none gives 0.61, and the values were 0.7 J/m² too high on average, perhaps because the measured faces were oxidised. Changes of metal on one crystal were 0.44 off, against 0.70, and changes of crystal 0.92, against 0.36. The angle was not scored, and the height and the barrier are unchecked. Only six of the listed crystals were compared, and no film of Sb, Bi or a compound.", "properties": {}}, "work_of_adhesion_J_per_m2": 2.78, "work_to_part_J_per_m2": 2.78, "work_to_part_before_sides_relax_J_per_m2": 4.62, "work_to_part_by_PET_MAD_J_per_m2": 2.06, "given_back_as_sides_relax_J_per_m2": {"film": 0.15, "ceramic": 1.69}, "contact_angle_degrees": 103, "metal_surface_energy_J_per_m2": 3.55, "ceramic_surface_energy_mean_of_both_faces_J_per_m2": 2.42, "first_layer_above_highest_ceramic_atom_angstrom": 1.6, "first_layer_to_nearest_ceramic_atom": {"Ir–N": {"least_angstrom": 2.0, "mean_angstrom": 2.5, "film_atoms": 17, "film_atoms_near_the_least": 11, "near_means_within_angstrom": 0.35}, "Ir–Si": {"least_angstrom": 2.26, "mean_angstrom": 2.82, "film_atoms": 17, "film_atoms_near_the_least": 7, "near_means_within_angstrom": 0.35}, "Ir–O": {"least_angstrom": 2.89, "mean_angstrom": 3.38, "film_atoms": 17, "film_atoms_near_the_least": 7, "near_means_within_angstrom": 0.35}}, "in_the_top_angstrom_of_a_cell_of_the_bare_face": "2 N, 2 O and 2 Si", "area_angstrom2": 128.9, "film_principal_strains": [0.0517, -0.0194], "angle_as_laid_between_film_shortest_in_plane_bond_and_face_shortest_repeat_degrees": 22.1, "k_mesh": [3, 2, 1], "electron_barrier_with_HSE06_edges_eV": 4.33, "ceramic_HSE06_gap_on_its_mesh_eV": 6.68, "barrier_range_over_the_middle_atoms_eV": 0.31, "barrier_definition": "The bulk's HSE06 conduction edge, lined up on the electrostatic potential at the slab's middle atoms, less the slab's r²SCAN+rVV10 Fermi level. The range is the span of those atoms' line-ups. That span is between single sites of a thin, relaxed slab, and isn't the mean's error. In 173 test designs the innermost atoms alone moved the mean by at most about 0.25 eV.", "bulk_HSE06_and_r2SCAN_edges_seconds_on_16_CPUs": 11, "crystals": ["Si₂N₂O is indexed in Cmc21, with a = 8.867 Å, b = 5.481 Å, c = 4.845 Å, as DFT relaxed it. It started from the Crystallography Open Database's entry 2000185, which PET-MAD relaxed first."], "structure_relaxed_by_PET_MAD": {"cell_angstrom": [[-8.867, 0.0, 0.0], [0.0, -14.535, 0.0], [0.0, 0.0, 25.439]], "elements": ["N", "N", "N", "N", "N", "N", "Si", "Si", "Si", "Si", "Si", "Si", "O", "O", "O", "O", "O", "O", "Si", "Si", "Si", "Si", "Si", "Si", "N", "N", "N", "N", "N", "N", "N", "N", "N", "N", "N", "N", "Si", "Si", "Si", "Si", "Si", "Si", "O", "O", "O", "O", "O", "O", "Si", "Si", "Si", "Si", "Si", "Si", "N", "N", "N", "N", "N", "N", "N", "N", "N", "N", "N", "N", "Si", "Si", "Si", "Si", "Si", "Si", "O", "O", "O", "O", "O", "O", "Si", "Si", "Si", "Si", "Si", "Si", "N", "N", "N", "N", "N", "N", "Ir", "Ir", "Ir", "Ir", "Ir", "Ir", "Ir", "Ir", "Ir", "Ir", "Ir", "Ir", "Ir", "Ir", "Ir", "Ir", "Ir", "Ir", "Ir", "Ir", "Ir", "Ir", "Ir", "Ir", "Ir", "Ir", "Ir", "Ir", "Ir", "Ir", "Ir", "Ir", "Ir", "Ir", "Ir", "Ir", "Ir", "Ir", "Ir", "Ir", "Ir", "Ir", "Ir", "Ir", "Ir", "Ir", "Ir", "Ir", "Ir", "Ir", "Ir", "Ir", "Ir", "Ir", "Ir", "Ir", "Ir", "Ir", "Ir", "Ir", "Ir", "Ir", "Ir", "Ir", "Ir", "Ir", "Ir", "Ir"], "positions_angstrom": [[-6.323, -5.568, 5.5], [-6.323, -0.723, 5.5], [-6.323, -10.413, 5.5], [-2.544, -5.568, 5.5], [-2.544, -0.723, 5.5], [-2.544, -10.413, 5.5], [-5.902, -7.06, 5.893], [-5.902, -2.215, 5.893], [-5.902, -11.905, 5.893], [-2.966, -7.06, 5.892], [-2.966, -2.215, 5.892], [-2.966, -11.905, 5.892], [-4.434, -7.669, 5.568], [-4.434, -2.824, 5.568], [-4.434, -12.514, 5.568], [-0.0, -4.967, 6.425], [-0.0, -0.122, 6.425], [-0.0, -9.812, 6.425], [-7.265, -9.708, 6.689], [-7.265, -4.863, 6.689], [-7.265, -0.018, 6.689], [-1.602, -9.708, 6.689], [-1.602, -4.863, 6.689], [-1.602, -0.018, 6.689], [-6.849, -8.028, 6.904], [-6.849, -3.183, 6.904], [-6.849, -12.873, 6.904], [-2.018, -8.028, 6.904], [-2.018, -3.183, 6.904], [-2.018, -12.872, 6.904], [-1.917, -5.59, 8.267], [-1.917, -0.745, 8.267], [-1.917, -10.435, 8.267], [-6.95, -5.59, 8.267], [-6.95, -0.745, 8.267], [-6.95, -10.435, 8.267], [-1.562, -7.266, 8.415], [-1.562, -2.42, 8.415], [-1.562, -12.11, 8.415], [-7.304, -7.265, 8.415], [-7.304, -2.42, 8.415], [-7.304, -12.11, 8.415], [0.0, -7.532, 8.77], [0.0, -2.687, 8.77], [0.0, -12.377, 8.77], [-4.457, -5.059, 9.133], [-4.415, -0.254, 9.269], [-4.425, -9.933, 9.11], [-2.858, -9.698, 9.478], [-2.874, -4.836, 9.486], [-2.813, -14.57, 9.571], [-5.996, -9.684, 9.473], [-6.028, -4.837, 9.513], [-6.014, -14.539, 9.527], [-2.516, -8.037, 9.594], [-2.486, -3.168, 9.702], [-2.402, -12.893, 9.699], [-6.442, -8.04, 9.673], [-6.375, -3.154, 9.653], [-6.36, -12.861, 9.653], [-6.435, -5.617, 11.018], [-6.447, -0.684, 11.068], [-6.26, -10.463, 10.968], [-2.594, -5.643, 10.958], [-2.438, -0.813, 11.104], [-2.421, -10.406, 11.003], [-6.076, -7.284, 11.184], [-6.104, -2.363, 11.179], [-5.861, -12.098, 11.123], [-2.953, -7.283, 11.067], [-2.904, -2.475, 11.257], [-2.741, -12.068, 11.182], [-4.504, -7.589, 11.332], [-4.515, -2.593, 11.498], [-4.308, -12.372, 11.38], [-0.112, -5.116, 11.696], [-0.056, 0.284, 11.363], [0.12, -9.673, 11.493], [-7.253, -9.803, 12.203], [-7.432, -4.83, 12.215], [-7.491, -14.325, 12.168], [-1.391, -9.516, 12.088], [-1.658, -5.141, 12.324], [-1.433, -14.478, 12.271], [-6.674, -8.162, 12.574], [-7.137, -3.133, 12.277], [-6.644, -12.791, 12.513], [-2.01, -7.926, 12.308], [-2.304, -3.522, 12.59], [-1.98, -12.806, 12.568], [-6.342, -5.226, 14.309], [-3.702, -4.27, 14.188], [-1.109, -3.39, 14.289], [-7.344, -2.645, 14.227], [-5.297, -7.825, 14.198], [-2.604, -6.828, 14.006], [-8.929, -6.025, 14.296], [-6.931, -11.227, 14.019], [-4.24, -10.345, 14.298], [-1.64, -9.53, 14.376], [-7.938, -8.535, 14.286], [-5.768, -13.755, 14.213], [-3.232, -12.894, 14.244], [-0.656, -12.07, 14.179], [-4.721, -1.747, 14.302], [-2.116, -15.422, 14.342], [-8.388, -14.654, 14.3], [-8.168, -4.308, 16.119], [-5.496, -3.508, 16.1], [-2.962, -2.64, 16.163], [-0.29, -1.815, 16.16], [-7.084, -6.888, 16.173], [-4.408, -6.09, 15.98], [-1.885, -5.225, 16.106], [-8.65, -10.37, 16.059], [-6.065, -9.539, 16.089], [-3.498, -8.586, 16.082], [-0.816, -7.762, 16.142], [-7.659, -12.885, 16.112], [-5.003, -12.062, 16.114], [-2.429, -11.21, 16.144], [-6.564, -15.469, 16.103], [-4.016, -14.577, 16.099], [-1.352, -13.753, 16.161], [-6.322, -5.203, 18.022], [-3.714, -4.348, 18.022], [-1.106, -3.493, 18.022], [-7.365, -2.638, 18.022], [-5.279, -7.768, 18.022], [-2.671, -6.913, 18.022], [-8.93, -6.058, 18.022], [-6.844, -11.188, 18.022], [-4.236, -10.333, 18.022], [-1.628, -9.478, 18.022], [-7.887, -8.623, 18.022], [-5.8, -13.753, 18.022], [-3.193, -12.898, 18.022], [-0.585, -12.043, 18.022], [-4.757, -1.783, 18.022], [-2.15, -15.463, 18.022], [-8.408, -14.608, 18.022], [-8.148, -4.348, 19.939], [-5.54, -3.493, 19.939], [-2.932, -2.638, 19.939], [-0.324, -1.783, 19.939], [-7.104, -6.913, 19.939], [-4.497, -6.058, 19.939], [-1.889, -5.203, 19.939], [-8.669, -10.333, 19.939], [-6.061, -9.478, 19.939], [-3.453, -8.623, 19.939], [-0.846, -7.768, 19.939], [-7.626, -12.898, 19.939], [-5.018, -12.043, 19.939], [-2.41, -11.188, 19.939], [-6.583, -15.463, 19.939], [-3.975, -14.608, 19.939], [-1.367, -13.753, 19.939]]}, "structure_relaxed_by_DFT": {"cell_angstrom": [[-8.867, 0.0, 0.0], [0.0, -14.535, 0.0], [0.0, 0.0, 25.439]], "elements": ["N", "N", "N", "N", "N", "N", "Si", "Si", "Si", "Si", "Si", "Si", "O", "O", "O", "O", "O", "O", "Si", "Si", "Si", "Si", "Si", "Si", "N", "N", "N", "N", "N", "N", "N", "N", "N", "N", "N", "N", "Si", "Si", "Si", "Si", "Si", "Si", "O", "O", "O", "O", "O", "O", "Si", "Si", "Si", "Si", "Si", "Si", "N", "N", "N", "N", "N", "N", "N", "N", "N", "N", "N", "N", "Si", "Si", "Si", "Si", "Si", "Si", "O", "O", "O", "O", "O", "O", "Si", "Si", "Si", "Si", "Si", "Si", "N", "N", "N", "N", "N", "N", "Ir", "Ir", "Ir", "Ir", "Ir", "Ir", "Ir", "Ir", "Ir", "Ir", "Ir", "Ir", "Ir", "Ir", "Ir", "Ir", "Ir", "Ir", "Ir", "Ir", "Ir", "Ir", "Ir", "Ir", "Ir", "Ir", "Ir", "Ir", "Ir", "Ir", "Ir", "Ir", "Ir", "Ir", "Ir", "Ir", "Ir", "Ir", "Ir", "Ir", "Ir", "Ir", "Ir", "Ir", "Ir", "Ir", "Ir", "Ir", "Ir", "Ir", "Ir", "Ir", "Ir", "Ir", "Ir", "Ir", "Ir", "Ir", "Ir", "Ir", "Ir", "Ir", "Ir", "Ir", "Ir", "Ir", "Ir", "Ir"], "positions_angstrom": [[-6.323, -5.568, 5.5], [-6.323, -0.723, 5.5], [-6.323, -10.413, 5.5], [-2.544, -5.568, 5.5], [-2.544, -0.723, 5.5], [-2.544, -10.413, 5.5], [-5.902, -7.06, 5.893], [-5.902, -2.215, 5.893], [-5.902, -11.905, 5.893], [-2.966, -7.06, 5.892], [-2.966, -2.215, 5.892], [-2.966, -11.905, 5.892], [-4.434, -7.669, 5.568], [-4.434, -2.824, 5.568], [-4.434, -12.514, 5.568], [-0.0, -4.967, 6.425], [-0.0, -0.122, 6.425], [-0.0, -9.812, 6.425], [-7.265, -9.708, 6.689], [-7.265, -4.863, 6.689], [-7.265, -0.018, 6.689], [-1.602, -9.708, 6.689], [-1.602, -4.863, 6.689], [-1.602, -0.018, 6.689], [-6.849, -8.028, 6.904], [-6.849, -3.183, 6.904], [-6.849, -12.873, 6.904], [-2.018, -8.028, 6.904], [-2.018, -3.183, 6.904], [-2.018, -12.872, 6.904], [-1.917, -5.59, 8.267], [-1.917, -0.745, 8.267], [-1.917, -10.435, 8.267], [-6.95, -5.59, 8.267], [-6.95, -0.745, 8.267], [-6.95, -10.435, 8.267], [-1.562, -7.266, 8.415], [-1.562, -2.42, 8.415], [-1.562, -12.11, 8.415], [-7.304, -7.265, 8.415], [-7.304, -2.42, 8.415], [-7.304, -12.11, 8.415], [0.0, -7.532, 8.77], [0.0, -2.687, 8.77], [0.0, -12.377, 8.77], [-4.458, -5.091, 9.236], [-4.429, -0.274, 9.282], [-4.411, -9.91, 9.052], [-2.857, -9.683, 9.454], [-2.86, -4.859, 9.514], [-2.826, -14.568, 9.55], [-5.974, -9.673, 9.441], [-6.048, -4.844, 9.524], [-6.029, -14.558, 9.539], [-2.485, -8.033, 9.638], [-2.504, -3.173, 9.694], [-2.425, -12.891, 9.675], [-6.409, -8.03, 9.652], [-6.394, -3.158, 9.684], [-6.361, -12.87, 9.652], [-6.526, -5.634, 10.998], [-6.491, -0.723, 11.082], [-6.202, -10.437, 10.946], [-2.492, -5.686, 10.985], [-2.42, -0.789, 11.073], [-2.419, -10.411, 10.963], [-6.067, -7.257, 11.156], [-6.085, -2.395, 11.215], [-5.85, -12.08, 11.102], [-2.916, -7.309, 11.144], [-2.898, -2.437, 11.232], [-2.753, -12.063, 11.148], [-4.491, -7.517, 11.345], [-4.498, -2.536, 11.504], [-4.307, -12.393, 11.366], [-0.136, -4.531, 11.157], [-0.055, 0.344, 11.284], [0.177, -9.626, 11.352], [-7.224, -9.756, 12.145], [-7.669, -4.86, 12.069], [-7.514, -14.274, 12.135], [-1.317, -9.562, 11.981], [-1.418, -4.963, 12.124], [-1.415, -14.434, 12.217], [-6.689, -8.11, 12.53], [-6.914, -3.318, 12.444], [-6.668, -12.73, 12.477], [-2.057, -8.035, 12.432], [-2.33, -3.501, 12.547], [-1.955, -12.754, 12.53], [-6.29, -5.029, 14.162], [-3.718, -4.163, 14.116], [-1.116, -3.241, 14.181], [-7.419, -2.432, 14.159], [-5.322, -7.676, 14.124], [-2.698, -6.731, 14.102], [-8.952, -5.816, 13.977], [-6.971, -11.1, 14.006], [-4.306, -10.209, 14.219], [-1.688, -9.38, 14.202], [-8.003, -8.397, 14.161], [-5.794, -13.656, 14.154], [-3.273, -12.786, 14.16], [-0.668, -11.944, 14.077], [-4.752, -1.606, 14.225], [-2.161, -15.305, 14.28], [-8.454, -14.516, 14.253], [-8.208, -4.188, 15.993], [-5.522, -3.356, 16.011], [-2.965, -2.508, 16.052], [-0.338, -1.691, 16.066], [-7.119, -6.712, 15.998], [-4.481, -5.936, 15.93], [-1.901, -5.09, 15.998], [-8.72, -10.208, 15.95], [-6.119, -9.411, 15.971], [-3.56, -8.446, 15.998], [-0.832, -7.597, 15.998], [-7.712, -12.749, 16.02], [-5.038, -11.927, 16.017], [-2.488, -11.03, 16.004], [-6.601, -15.327, 16.025], [-4.052, -14.438, 16.021], [-1.414, -13.584, 16.039], [-6.362, -5.058, 17.909], [-3.754, -4.204, 17.909], [-1.146, -3.348, 17.909], [-7.405, -2.494, 17.909], [-5.319, -7.623, 17.909], [-2.711, -6.768, 17.909], [-8.97, -5.913, 17.909], [-6.883, -11.043, 17.909], [-4.276, -10.188, 17.909], [-1.668, -9.333, 17.909], [-7.926, -8.478, 17.909], [-5.84, -13.608, 17.909], [-3.232, -12.753, 17.909], [-0.624, -11.898, 17.909], [-4.797, -1.638, 17.909], [-2.189, -15.318, 17.909], [-8.448, -14.463, 17.909], [-8.187, -4.204, 19.826], [-5.579, -3.348, 19.826], [-2.972, -2.494, 19.826], [-0.364, -1.638, 19.826], [-7.144, -6.768, 19.826], [-4.536, -5.914, 19.826], [-1.928, -5.058, 19.826], [-8.709, -10.188, 19.826], [-6.101, -9.333, 19.826], [-3.493, -8.478, 19.826], [-0.885, -7.623, 19.826], [-7.666, -12.753, 19.826], [-5.058, -11.898, 19.826], [-2.45, -11.043, 19.826], [-6.623, -15.318, 19.826], [-4.015, -14.463, 19.826], [-1.407, -13.608, 19.826]]}, "run_times": ["search of a film's placings with PET-MAD (158 atoms): 142 s on 16 vCPUs (AMD EPYC).", "r²SCAN+rVV10 relaxation of a slab, 6 runs (68 to 158 atoms): 91 to 2,856 s each on 16 vCPUs (AMD EPYC, Intel Xeon).", "r²SCAN+rVV10 levels of a slab (158 atoms): 124 s on 16 vCPUs (Intel Xeon)."]}